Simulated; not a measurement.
{"formula": "Ag3TeS3I", "space_group": "R3m", "property": "effective masses", "method": {"name": "r²SCAN+rVV10 without spin–orbit coupling or phonons, as the bare bands' conductivity masses, averaged over each edge's carriers at 300 K", "program": "The DFT code and BoltzTraP2 26.3.1", "known_error": "We have no test on bands as narrow as its holes', whose masses depend strongly on the functional, and whose real carriers often hop as small polarons, while in our tests the electrons' masses of 12 semiconductors were 8% off HSE06's."}, "notes": ["A carrier's mass is the harmonic mean over directions.", "The distance to the next band is the least at one k-point, among the states within 0.1 eV of the edge.", "Spin–orbit coupling on its heavy atoms can change the masses markedly.", "Coordinates of k are in the reciprocal axes of the conventional cell.", "The remaining notes are on the crystal's structure and ground state.", "r²SCAN+rVV10 puts Cu's and Ag's filled d levels too high, so such a compound's gap is typically 0.6 to 1.1 eV too narrow, and can close."], "structure": {"cell": {"a": 7.988, "c": 11.318}, "sites": [["Ag", "9b", 0.1247, 0.8753, 0], ["Te", "3a", 0, 0, 0.6659], ["S", "9b", 0.149, 0.851, 0.7735], ["I", "3a", 0, 0, 0.3265]], "relaxed_in": "r²SCAN+rVV10", "starting_structure": "a calculated one, made by putting other elements into a structure from the Materials Project or the Crystallography Open Database and relaxing it with the learned potential PET-OMat"}, "values": {"electron_mass_mₑ": 0.29, "electron_masses_by_direction_mₑ": {"in the ab plane": 0.25, "along c": 0.41}, "electron_density_of_states_mass_mₑ": 0.28, "effective_density_of_conduction_states_at_300_K_per_cm3": 3.7e+18, "conduction_bottom_at": "Γ", "distance_to_the_next_conduction_band_eV": 0.46, "hole_mass_mₑ": 4.6, "hole_masses_by_direction_mₑ": {"in the ab plane": 4.4, "along c": 4.9}, "hole_density_of_states_mass_mₑ": 11, "effective_density_of_valence_states_at_300_K_per_cm3": 8.6e+20, "valence_top_at": "near k = (0, 0.63, 0.54)", "distance_to_the_next_valence_band_eV": 0.0}, "ground_state": {"method": "r²SCAN+rVV10", "program": "dft", "energy_above_hull_meV_per_atom": 21, "magnetic_order": "none"}, "run_times": {"this_property": ["r²SCAN+rVV10 single point with band energies, 4 runs (8 atoms, 50 k-points): from 7 s (bands at 1 k-point) to 33 s (bands at 86 k-points) on 4 vCPUs (Intel Xeon), summing to 71 s.", "r²SCAN+rVV10 single point with band energies, 3 runs (8 atoms, 50 k-points): from 11 s (bands at 276 k-points) to 23 s (bands at 320 k-points) on 16 vCPUs, summing to 47 s.", "BoltzTraP2, band interpolation and Boltzmann transport (8 atoms, 4 bands, 388 irreducible k-points): 17 s on 4 vCPUs (AMD EPYC).", "Together these used 18 vCPU-minutes."]}}